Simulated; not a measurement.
{"formula": "Fe3IrPt2", "space_group": "P4/mmm", "property": "Bader charges", "method": {"name": "r²SCAN, with Bader's analysis of the density", "program": "our DFT code", "known_error": "In our tests on over 100 crystals, our DFT code's and VASP's mean charges of an element differed by 0.01 e in the median, and by about 0.3 e at most, in perchlorates, where our DFT code's match a calculation with all the electrons."}, "notes": ["Sites are numbered by element in the order of the structure's list, and are given only where an element's atoms differ by 0.05 e or more.", "A Bader charge is not an oxidation state: in a salt it's usually smaller, and in an alloy it also counts how the atoms share the space.", "Our own script averages the atoms' charges, and gives any maximum of the density on a bond between two like atoms of a non-metal or metalloid to those atoms.", "Electrons between the atoms, as in an electride, count as an atom's unless the density has a maximum there.", "The values leave out spin–orbit coupling.", "The remaining notes are on the crystal's structure and ground state.", "r²SCAN puts the magnetic metals Cr, Fe and Co too low in energy beside many of their compounds, so one that has been made can seem unstable, most of all where that element is among its competing phases.", "r²SCAN can give a metal moments that are too large, or that the real one lacks, and can choose the wrong order."], "values": {"mean_charges_e": {"Fe": 0.8, "Ir": -0.8, "Pt": -0.8}, "charges_of_unlike_sites_e": {"Fe1": 0.85, "Fe2": 0.78}, "mean_basin_volumes_Å3": {"Fe": 9.8, "Ir": 17.2, "Pt": 17.9}}, "structure": {"cell": {"a": 2.777, "c": 10.668}, "sites": [["Fe", "1a", 0, 0, 0], ["Fe", "2g", 0, 0, 0.3405], ["Ir", "1d", 0.5, 0.5, 0.5], ["Pt", "2h", 0.5, 0.5, 0.1676]], "relaxed_in": "r²SCAN", "starting_structure": "a calculated one from the Alexandria database"}, "ground_state": {"method": "r²SCAN", "program": "our DFT code", "energy_above_hull_meV_per_atom": 1, "magnetic_order": "antiferromagnetic"}, "run_times": {"this_property": ["Our DFT code, r²SCAN single point with Bader charges (12 atoms, 675 k-points, spin-polarised): 32 s on 16 vCPUs (AMD EPYC)."]}}